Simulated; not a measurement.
{"material": "amorphous Si₀.₈B₀.₂O₀.₇₆N₀.₇₆ on GaN", "family": "amorphous insulators on GaN and silicon carbide", "design": {"channel": "GaN", "host": "Si", "guest": "B", "share": 0.2, "nitrogen": 0.5}, "what": "one periodic stack of amorphous Si₀.₈B₀.₂O₀.₇₆N₀.₇₆ and GaN(0001), with two interfaces", "formula": "Ga120B11H18N165O46Si44", "method": "Quenched from the melt with the learned potential PET-MAD, and partly relaxed in r²SCAN with the channel's inner planes held. The barriers use this stack's line-up, HSE06 edges for the channel, and dielectric-dependent PBE0 edges for the vibrating glass. The channel is two mirrored halves, whose backs are capped with hydrogen and face each other across a gap.", "check_against_measurements": {"summary": "Barriers for holes were compared with 18 photoemission values from three groups, mostly of simple oxides on GaN. A change of insulator within one group's values was 0.63 eV off, against 1.03 eV for predicting no change, but among the metal oxides alone it was hardly better than predicting no change. Barriers for electrons failed the same check (1.6 eV off, no better than no change), and oxynitrides, the interface's own dipole and the other properties are unchecked.", "properties": {"barrier for holes": {"bar": "missed, with an error in a change of 0.63 eV, where 0.5 was allowed and predicting no change gives 1.03", "least_change_taken_as_resolved": "0.65 eV"}}, "failed": {"barrier for electrons": "an error in a change of 1.63 eV, against a bar of 0.50 and 1.60 for predicting no change"}}, "known_limit": "Against 12 measured cases on GaN and SiC, ten of this method's conduction edges were within about 0.8 eV, as often high as low. MgO's was about 3 eV too low, and that of an oxide of Al and Ti 1.5 eV too high. So a change in the barrier for electrons between insulators was no better than predicting none.", "caveats": ["By our own rule, a cell is partly crystallised if its cations' strongest Bragg peak is over half a perfect crystal's. Glassy ones have 0.15 to 0.4 of it, and some lie between.", "The hybrid's gaps of these glasses can miss those of real films by about 2 eV either way. Silica's is 9.9 eV against a measured 8.9 (Afanas'ev and Stesmans, 2000), and MgO's barriers on GaN are 2.3 eV for holes and 0.1 for electrons, against a measured 1.2 and 2.8 (Supardan and colleagues, 2019)."], "against_photoemission": "This very pair wasn't compared. In the check's SiO₂ on GaN, the barrier for holes is within 0.1 eV of the median of 2 series of measurements (whose values span 1.2 eV). In the check's Si₃N₄ on GaN, the barrier for holes is 0.53 eV above one group's measured value. Nitrogen moves the valence edge, and this design may miss by another amount.", "quench_ps": 13.8, "partly_crystallised": false, "strongest_bragg_peak_of_the_cations": 0.209, "barriers_ev": {"electrons": 2.368, "holes": 1.161}, "r2scan_gap_at_one_k_point_ev": 0.597, "largest_force_left_ev_angstrom": 0.034, "structure_from_learned_potential": {"lattice_angstrom": [[9.567, 5.524, 0.0], [-9.567, 5.524, 0.0], [0.0, 0.0, 47.295]], "sites_fractional": [["Ga", 0.0026, 0.5088, 0.5985], ["Ga", 0.1694, 0.8532, 0.5985], ["Ga", 0.9979, 0.0084, 0.5921], ["Ga", 0.1646, 0.3297, 0.589], ["Ga", 0.3421, 0.6653, 0.5993], ["Ga", 0.3386, 0.1709, 0.5884], ["Ga", 0.5052, 0.4957, 0.5913], ["Ga", 0.6718, 0.8285, 0.5952], ["Ga", 0.5038, 0.9994, 0.5902], ["Ga", 0.6701, 0.3332, 0.5931], ["Ga", 0.8343, 0.6689, 0.5943], ["Ga", 0.8286, 0.1649, 0.593], ["N", 0.1752, 0.6776, 0.5852], ["N", 0.3352, 0.0007, 0.5793], ["N", 0.1703, 0.1686, 0.5768], ["N", 0.3334, 0.4989, 0.5808], ["N", 0.5024, 0.8277, 0.5809], ["N", 0.5058, 0.3328, 0.5772], ["N", 0.6693, 0.664, 0.5782], ["N", 0.8289, 0.999, 0.5792], ["N", 0.6683, 0.168, 0.5778], ["N", 0.8378, 0.5025, 0.5808], ["N", 0.0025, 0.8404, 0.5806], ["N", 0.0004, 0.3387, 0.5816], ["Ga", 0.1688, 0.6691, 0.5413], ["Ga", 0.3324, 0.9983, 0.538], ["Ga", 0.1665, 0.1663, 0.5364], ["Ga", 0.3343, 0.5016, 0.5386], ["Ga", 0.5004, 0.8308, 0.5392], ["Ga", 0.5017, 0.334, 0.537], ["Ga", 0.6681, 0.6671, 0.538], ["Ga", 0.8319, 0.9991, 0.5383], ["Ga", 0.6671, 0.1673, 0.5375], ["Ga", 0.8343, 0.5008, 0.5393], ["Ga", 0.0008, 0.834, 0.5392], ["Ga", 0.9988, 0.3348, 0.5389], ["N", 0.0, 0.5, 0.5248], ["N", 0.1667, 0.8333, 0.5248], ["N", 0.0, 0.0, 0.5248], ["N", 0.1667, 0.3333, 0.5248], ["N", 0.3333, 0.6667, 0.5248], ["N", 0.3333, 0.1667, 0.5248], ["N", 0.5, 0.5, 0.5248], ["N", 0.6667, 0.8333, 0.5248], ["N", 0.5, 0.0, 0.5248], ["N", 0.6667, 0.3333, 0.5248], ["N", 0.8333, 0.6667, 0.5248], ["N", 0.8333, 0.1667, 0.5248], ["Ga", 0.0, 0.5, 0.4834], ["Ga", 0.1667, 0.8333, 0.4834], ["Ga", 0.0, 0.0, 0.4834], ["Ga", 0.1667, 0.3333, 0.4834], ["Ga", 0.3333, 0.6667, 0.4834], ["Ga", 0.3333, 0.1667, 0.4834], ["Ga", 0.5, 0.5, 0.4834], ["Ga", 0.6667, 0.8333, 0.4834], ["Ga", 0.5, 0.0, 0.4834], ["Ga", 0.6667, 0.3333, 0.4834], ["Ga", 0.8333, 0.6667, 0.4834], ["Ga", 0.8333, 0.1667, 0.4834], ["N", 0.1667, 0.6667, 0.4699], ["N", 0.3333, 1.0, 0.4699], ["N", 0.1667, 0.1667, 0.4699], ["N", 0.3333, 0.5, 0.4699], ["N", 0.5, 0.8333, 0.4699], ["N", 0.5, 0.3333, 0.4699], ["N", 0.6667, 0.6667, 0.4699], ["N", 0.8333, 1.0, 0.4699], ["N", 0.6667, 0.1667, 0.4699], ["N", 0.8333, 0.5, 0.4699], ["N", 0.0, 0.8333, 0.4699], ["N", 1.0, 0.3333, 0.4699], ["Ga", 0.1667, 0.6667, 0.4285], ["Ga", 0.3333, 1.0, 0.4285], ["Ga", 0.1667, 0.1667, 0.4285], ["Ga", 0.3333, 0.5, 0.4285], ["Ga", 0.5, 0.8333, 0.4285], ["Ga", 0.5, 0.3333, 0.4285], ["Ga", 0.6667, 0.6667, 0.4285], ["Ga", 0.8333, 1.0, 0.4285], ["Ga", 0.6667, 0.1667, 0.4285], ["Ga", 0.8333, 0.5, 0.4285], ["Ga", 0.0, 0.8333, 0.4285], ["Ga", 1.0, 0.3333, 0.4285], ["N", 0.0, 0.5, 0.415], ["N", 0.1667, 0.8333, 0.415], ["N", 0.0, 0.0, 0.415], ["N", 0.1667, 0.3333, 0.415], ["N", 0.3333, 0.6667, 0.415], ["N", 0.3333, 0.1667, 0.415], ["N", 0.5, 0.5, 0.415], ["N", 0.6667, 0.8333, 0.415], ["N", 0.5, 0.0, 0.415], ["N", 0.6667, 0.3333, 0.415], ["N", 0.8333, 0.6667, 0.415], ["N", 0.8333, 0.1667, 0.415], ["Ga", 0.0, 0.5, 0.3736], ["Ga", 0.1667, 0.8333, 0.3736], ["Ga", 0.0, 0.0, 0.3736], ["Ga", 0.1667, 0.3333, 0.3736], ["Ga", 0.3333, 0.6667, 0.3736], ["Ga", 0.3333, 0.1667, 0.3736], ["Ga", 0.5, 0.5, 0.3736], ["Ga", 0.6667, 0.8333, 0.3736], ["Ga", 0.5, 0.0, 0.3736], ["Ga", 0.6667, 0.3333, 0.3736], ["Ga", 0.8333, 0.6667, 0.3736], ["Ga", 0.8333, 0.1667, 0.3736], ["N", 0.1667, 0.6667, 0.3601], ["N", 0.3333, 1.0, 0.3601], ["N", 0.1667, 0.1667, 0.3601], ["N", 0.3333, 0.5, 0.3601], ["N", 0.5, 0.8333, 0.3601], ["N", 0.5, 0.3333, 0.3601], ["N", 0.6667, 0.6667, 0.3601], ["N", 0.8333, 1.0, 0.3601], ["N", 0.6667, 0.1667, 0.3601], ["N", 0.8333, 0.5, 0.3601], ["N", 0.0, 0.8333, 0.3601], ["N", 1.0, 0.3333, 0.3601], ["H", 0.3333, 1.0, 0.3385], ["H", 0.1667, 0.1667, 0.3385], ["H", 0.3333, 0.5, 0.3385], ["H", 0.5, 0.8333, 0.3385], ["H", 0.6667, 0.6667, 0.3385], ["H", 0.6667, 0.1667, 0.3385], ["H", 0.8333, 0.5, 0.3385], ["H", 0.0, 0.8333, 0.3385], ["H", 1.0, 0.3333, 0.3385], ["Ga", 0.9986, 0.4929, 0.9997], ["Ga", 0.1636, 0.8316, 0.0024], ["Ga", 0.9965, 0.9993, 0.0031], ["Ga", 0.1809, 0.3318, 0.9975], ["Ga", 0.3384, 0.6653, 0.0011], ["Ga", 0.3335, 0.1584, 0.0012], ["Ga", 0.4862, 0.4929, 0.9996], ["Ga", 0.6678, 0.8332, 0.0013], ["Ga", 0.4983, 0.9921, 0.0025], ["Ga", 0.6623, 0.3256, 0.9956], ["Ga", 0.8363, 0.6627, 0.0001], ["Ga", 0.8341, 0.1663, 0.002], ["N", 0.1648, 0.6628, 0.0117], ["N", 0.3305, 0.9935, 0.0156], ["N", 0.1693, 0.1646, 0.0136], ["N", 0.33, 0.4962, 0.0155], ["N", 0.5011, 0.8292, 0.0163], ["N", 0.5021, 0.3325, 0.0114], ["N", 0.6638, 0.6587, 0.0111], ["N", 0.8311, 0.9997, 0.0164], ["N", 0.6636, 0.166, 0.0132], ["N", 0.8291, 0.4898, 0.0122], ["N", 0.9981, 0.8313, 0.0146], ["N", 0.01, 0.3324, 0.0125], ["Ga", 0.1667, 0.6658, 0.0546], ["Ga", 0.3332, 0.9994, 0.056], ["Ga", 0.1672, 0.1676, 0.0549], ["Ga", 0.3327, 0.4992, 0.0557], ["Ga", 0.5005, 0.833, 0.0561], ["Ga", 0.5016, 0.3338, 0.0541], ["Ga", 0.666, 0.6657, 0.0542], ["Ga", 0.8325, 1.0, 0.0563], ["Ga", 0.6663, 0.1673, 0.0547], ["Ga", 0.8321, 0.4975, 0.0541], ["Ga", 0.9998, 0.8333, 0.0557], ["Ga", 0.0026, 0.3333, 0.0543], ["N", 0.0, 0.5, 0.0684], ["N", 0.1667, 0.8333, 0.0684], ["N", 0.0, 0.0, 0.0684], ["N", 0.1667, 0.3333, 0.0684], ["N", 0.3333, 0.6667, 0.0684], ["N", 0.3333, 0.1667, 0.0684], ["N", 0.5, 0.5, 0.0684], ["N", 0.6667, 0.8333, 0.0684], ["N", 0.5, 0.0, 0.0684], ["N", 0.6667, 0.3333, 0.0684], ["N", 0.8333, 0.6667, 0.0684], ["N", 0.8333, 0.1667, 0.0684], ["Ga", 0.0, 0.5, 0.1098], ["Ga", 0.1667, 0.8333, 0.1098], ["Ga", 0.0, 0.0, 0.1098], ["Ga", 0.1667, 0.3333, 0.1098], ["Ga", 0.3333, 0.6667, 0.1098], ["Ga", 0.3333, 0.1667, 0.1098], ["Ga", 0.5, 0.5, 0.1098], ["Ga", 0.6667, 0.8333, 0.1098], ["Ga", 0.5, 0.0, 0.1098], ["Ga", 0.6667, 0.3333, 0.1098], ["Ga", 0.8333, 0.6667, 0.1098], ["Ga", 0.8333, 0.1667, 0.1098], ["N", 0.1667, 0.6667, 0.1234], ["N", 0.3333, 1.0, 0.1234], ["N", 0.1667, 0.1667, 0.1234], ["N", 0.3333, 0.5, 0.1234], ["N", 0.5, 0.8333, 0.1234], ["N", 0.5, 0.3333, 0.1234], ["N", 0.6667, 0.6667, 0.1234], ["N", 0.8333, 1.0, 0.1234], ["N", 0.6667, 0.1667, 0.1234], ["N", 0.8333, 0.5, 0.1234], ["N", 0.0, 0.8333, 0.1234], ["N", 1.0, 0.3333, 0.1234], ["Ga", 0.1667, 0.6667, 0.1647], ["Ga", 0.3333, 1.0, 0.1647], ["Ga", 0.1667, 0.1667, 0.1647], ["Ga", 0.3333, 0.5, 0.1647], ["Ga", 0.5, 0.8333, 0.1647], ["Ga", 0.5, 0.3333, 0.1647], ["Ga", 0.6667, 0.6667, 0.1647], ["Ga", 0.8333, 1.0, 0.1647], ["Ga", 0.6667, 0.1667, 0.1647], ["Ga", 0.8333, 0.5, 0.1647], ["Ga", 0.0, 0.8333, 0.1647], ["Ga", 1.0, 0.3333, 0.1647], ["N", 0.0, 0.5, 0.1783], ["N", 0.1667, 0.8333, 0.1783], ["N", 0.0, 0.0, 0.1783], ["N", 0.1667, 0.3333, 0.1783], ["N", 0.3333, 0.6667, 0.1783], ["N", 0.3333, 0.1667, 0.1783], ["N", 0.5, 0.5, 0.1783], ["N", 0.6667, 0.8333, 0.1783], ["N", 0.5, 0.0, 0.1783], ["N", 0.6667, 0.3333, 0.1783], ["N", 0.8333, 0.6667, 0.1783], ["N", 0.8333, 0.1667, 0.1783], ["Ga", 0.0, 0.5, 0.2197], ["Ga", 0.1667, 0.8333, 0.2197], ["Ga", 0.0, 0.0, 0.2197], ["Ga", 0.1667, 0.3333, 0.2197], ["Ga", 0.3333, 0.6667, 0.2197], ["Ga", 0.3333, 0.1667, 0.2197], ["Ga", 0.5, 0.5, 0.2197], ["Ga", 0.6667, 0.8333, 0.2197], ["Ga", 0.5, 0.0, 0.2197], ["Ga", 0.6667, 0.3333, 0.2197], ["Ga", 0.8333, 0.6667, 0.2197], ["Ga", 0.8333, 0.1667, 0.2197], ["N", 0.1667, 0.6667, 0.2332], ["N", 0.3333, 1.0, 0.2332], ["N", 0.1667, 0.1667, 0.2332], ["N", 0.3333, 0.5, 0.2332], ["N", 0.5, 0.8333, 0.2332], ["N", 0.5, 0.3333, 0.2332], ["N", 0.6667, 0.6667, 0.2332], ["N", 0.8333, 1.0, 0.2332], ["N", 0.6667, 0.1667, 0.2332], ["N", 0.8333, 0.5, 0.2332], ["N", 0.0, 0.8333, 0.2332], ["N", 1.0, 0.3333, 0.2332], ["H", 0.3333, 1.0, 0.2548], ["H", 0.1667, 0.1667, 0.2548], ["H", 0.3333, 0.5, 0.2548], ["H", 0.5, 0.8333, 0.2548], ["H", 0.6667, 0.6667, 0.2548], ["H", 0.6667, 0.1667, 0.2548], ["H", 0.8333, 0.5, 0.2548], ["H", 0.0, 0.8333, 0.2548], ["H", 1.0, 0.3333, 0.2548], ["N", 0.1178, 0.4404, 0.8088], ["B", 0.7349, 0.3851, 0.8303], ["Si", 0.05, 0.5057, 0.9261], ["O", 0.3525, 0.9802, 0.9163], ["Si", 0.0063, 0.0091, 0.9123], ["Si", 0.8342, 0.3024, 0.9455], ["Si", 0.3329, 0.1674, 0.6926], ["N", 0.9991, 0.5404, 0.6385], ["N", 0.55, 0.5736, 0.8182], ["O", 0.2789, 0.0336, 0.7513], ["N", 0.8366, 0.1699, 0.9618], ["O", 0.0466, 0.6513, 0.9217], ["Si", 0.5396, 0.8034, 0.7211], ["O", 0.7939, 0.6218, 0.779], ["N", 0.1821, 0.1449, 0.6772], ["N", 0.6302, 0.2916, 0.6325], ["B", 0.4243, 0.9151, 0.6453], ["N", 0.9839, 0.5435, 0.7919], ["Si", 0.9935, 0.7325, 0.8508], ["O", 0.8884, 0.9017, 0.7895], ["O", 0.687, 0.5387, 0.9091], ["Si", 0.3297, 0.5251, 0.9408], ["Si", 0.2738, 0.9772, 0.84], ["Si", 0.3292, 0.6755, 0.6693], ["O", 0.7036, 0.7705, 0.8931], ["N", 0.6449, 0.2531, 0.8886], ["B", 0.6584, 0.104, 0.7051], ["Si", 0.9555, 0.1732, 0.6475], ["Si", 0.7095, 0.1836, 0.8022], ["Si", 0.5426, 0.7072, 0.8281], ["O", 0.2782, 0.7562, 0.8843], ["N", 0.8076, 0.1589, 0.6332], ["O", 0.3363, 0.2981, 0.8247], ["O", 0.3822, 0.1163, 0.8579], ["N", 0.9506, 0.8307, 0.9181], ["N", 0.2397, 0.0225, 0.8077], ["Si", 0.8732, 0.3669, 0.7234], ["O", 0.3119, 0.2451, 0.7713], ["O", 0.1639, 0.8541, 0.9591], ["O", 0.2194, 0.6007, 0.7577], ["O", 0.8753, 0.0321, 0.9199], ["N", 0.5209, 0.4776, 0.6306], ["Si", 0.8035, 0.7059, 0.8993], ["Si", 0.8175, 0.2951, 0.88], ["N", 0.1473, 0.8664, 0.8631], ["N", 0.3287, 0.8454, 0.7774], ["O", 0.8304, 0.077, 0.7532], ["N", 0.4012, 0.6628, 0.9645], ["O", 0.8245, 0.4612, 0.7431], ["Si", 0.0343, 0.4547, 0.6655], ["O", 0.8153, 0.1468, 0.8732], ["N", 0.4744, 0.7753, 0.755], ["O", 0.9424, 0.756, 0.8214], ["Si", 0.9211, 0.7747, 0.7885], ["Si", 0.1993, 0.8768, 0.6695], ["B", 0.1828, 0.7509, 0.866], ["O", 0.1616, 0.1279, 0.9233], ["Si", 0.3054, 0.2331, 0.9412], ["Si", 0.5083, 0.8992, 0.7805], ["O", 0.9596, 0.0029, 0.966], ["O", 0.4196, 0.7216, 0.6984], ["N", 0.0852, 0.1673, 0.7237], ["Si", 0.0155, 0.5034, 0.8259], ["Si", 0.3342, 0.9817, 0.9506], ["B", 0.7231, 0.1064, 0.7498], ["Si", 0.6633, 0.1628, 0.6446], ["N", 0.0348, 0.0988, 0.6281], ["Si", 0.6063, 0.3064, 0.9205], ["O", 0.9678, 0.4519, 0.9596], ["N", 0.7331, 0.2008, 0.7274], ["N", 0.3928, 0.6441, 0.639], ["O", 0.3481, 0.8831, 0.8331], ["B", 0.3145, 0.1707, 0.7483], ["O", 0.1852, 0.552, 0.6804], ["O", 0.8687, 0.998, 0.833], ["N", 0.506, 0.8382, 0.9158], ["N", 0.0521, 0.745, 0.6817], ["O", 0.566, 0.6169, 0.6787], ["O", 0.8643, 0.2093, 0.8072], ["N", 0.6739, 0.8795, 0.9627], ["Si", 0.8302, 0.0177, 0.9527], ["N", 0.1878, 0.495, 0.9245], ["N", 0.8519, 0.3916, 0.8453], ["O", 0.6679, 0.7732, 0.717], ["N", 0.3066, 0.3716, 0.9609], ["N", 0.6817, 0.7781, 0.6332], ["N", 0.9909, 0.3531, 0.7505], ["O", 0.3074, 0.009, 0.6903], ["Si", 0.5499, 0.2002, 0.8567], ["O", 0.3341, 0.2076, 0.6282], ["Si", 0.9661, 0.66, 0.6534], ["O", 0.7287, 0.3519, 0.7979], ["N", 0.078, 0.633, 0.8502], ["N", 0.463, 0.5759, 0.9151], ["Si", 0.5384, 0.7285, 0.8957], ["O", 0.9465, 0.1199, 0.6802], ["O", 0.003, 0.036, 0.8783], ["N", 0.3167, 0.8197, 0.6601], ["N", 0.0689, 0.1474, 0.8018], ["N", 0.6283, 0.0729, 0.7752], ["O", 0.6003, 0.9708, 0.7169], ["N", 0.5239, 0.0119, 0.6302], ["B", 0.9398, 0.0109, 0.808], ["Si", 0.5002, 0.3246, 0.6424], ["Si", 0.5084, 0.8303, 0.9521], ["N", 0.5003, 0.7466, 0.8603], ["O", 0.6108, 0.1321, 0.831], ["Si", 0.2415, 0.1799, 0.8015], ["N", 0.5491, 0.8514, 0.8128], ["O", 0.8603, 0.6709, 0.8709], ["N", 0.1769, 0.9399, 0.6368], ["O", 0.0657, 0.3423, 0.6481], ["Si", 0.0839, 0.4835, 0.7743], ["N", 0.6037, 0.3593, 0.8399], ["N", 0.9161, 0.4008, 0.6908], ["O", 0.3701, 0.2352, 0.7238], ["B", 0.0693, 0.143, 0.694], ["O", 0.8056, 0.789, 0.6765], ["O", 0.0627, 0.8151, 0.7714], ["N", 0.4561, 0.3132, 0.9194], ["Si", 0.9283, 0.1049, 0.8608], ["Si", 0.9801, 0.1992, 0.7407], ["Si", 0.2285, 0.9239, 0.7769], ["N", 0.8991, 0.3649, 0.9114], ["Si", 0.5367, 0.6261, 0.6447], ["Si", 0.0321, 0.2683, 0.8157], ["Si", 0.4893, 0.424, 0.8358], ["Si", 0.4877, 0.8841, 0.8444], ["Si", 0.0126, 0.7529, 0.9409], ["O", 0.6396, 0.1311, 0.6784], ["O", 0.4683, 0.4463, 0.8693], ["Si", 0.8314, 0.4987, 0.7754], ["O", 0.046, 0.2594, 0.8497], ["O", 0.5137, 0.9859, 0.8725], ["N", 0.3396, 0.1289, 0.9622], ["Si", 0.4101, 0.8938, 0.8988], ["N", 0.6816, 0.3073, 0.9513], ["N", 0.4474, 0.9387, 0.9646], ["O", 0.4686, 0.2836, 0.6754], ["B", 0.683, 0.726, 0.6909], ["Si", 0.1716, 0.0911, 0.6427], ["B", 0.7911, 0.763, 0.6471], ["O", 0.8956, 0.6668, 0.9639], ["Si", 0.5126, 0.4678, 0.9019], ["B", 0.3272, 0.7319, 0.7611], ["N", 0.86, 0.6966, 0.6343]]}, "structure_after_r2scan": {"lattice_angstrom": [[9.567, 5.524, 0.0], [-9.567, 5.524, 0.0], [0.0, 0.0, 47.295]], "sites_fractional": [["Ga", 0.0019, 0.5092, 0.5983], ["Ga", 0.1672, 0.8548, 0.5977], ["Ga", 0.9999, 0.0111, 0.5915], ["Ga", 0.1584, 0.3182, 0.5927], ["Ga", 0.3371, 0.663, 0.5985], ["Ga", 0.3402, 0.1713, 0.588], ["Ga", 0.5025, 0.4961, 0.5915], ["Ga", 0.6686, 0.8271, 0.5952], ["Ga", 0.5044, 0.9995, 0.5897], ["Ga", 0.6698, 0.3341, 0.593], ["Ga", 0.8317, 0.6687, 0.5941], ["Ga", 0.8285, 0.1671, 0.5929], ["N", 0.173, 0.6784, 0.5846], ["N", 0.3359, 0.0011, 0.5792], ["N", 0.1725, 0.1663, 0.5761], ["N", 0.3278, 0.4935, 0.5815], ["N", 0.5009, 0.8272, 0.5807], ["N", 0.5066, 0.3348, 0.5773], ["N", 0.6672, 0.6641, 0.5782], ["N", 0.8282, 0.9994, 0.5797], ["N", 0.6681, 0.1691, 0.5777], ["N", 0.8371, 0.5033, 0.5808], ["N", 0.9995, 0.8403, 0.5803], ["N", 0.0009, 0.3387, 0.5817], ["Ga", 0.1683, 0.6689, 0.5411], ["Ga", 0.3324, 0.9985, 0.538], ["Ga", 0.1669, 0.1669, 0.5363], ["Ga", 0.3321, 0.4995, 0.5394], ["Ga", 0.5001, 0.8305, 0.5392], ["Ga", 0.5019, 0.3345, 0.5371], ["Ga", 0.6677, 0.6669, 0.5381], ["Ga", 0.8316, 0.9991, 0.5385], ["Ga", 0.6673, 0.1677, 0.5375], ["Ga", 0.8345, 0.5009, 0.5393], ["Ga", 0.0003, 0.834, 0.5391], ["Ga", 0.0002, 0.3353, 0.5394], ["N", 0.0, 0.5, 0.5248], ["N", 0.1667, 0.8333, 0.5248], ["N", 0.0, 0.0, 0.5248], ["N", 0.1667, 0.3333, 0.5248], ["N", 0.3333, 0.6667, 0.5248], ["N", 0.3333, 0.1667, 0.5248], ["N", 0.5, 0.5, 0.5248], ["N", 0.6667, 0.8333, 0.5248], ["N", 0.5, 0.0, 0.5248], ["N", 0.6667, 0.3333, 0.5248], ["N", 0.8333, 0.6667, 0.5248], ["N", 0.8333, 0.1667, 0.5248], ["Ga", 0.0, 0.5, 0.4834], ["Ga", 0.1667, 0.8333, 0.4834], ["Ga", 0.0, 0.0, 0.4834], ["Ga", 0.1667, 0.3333, 0.4834], ["Ga", 0.3333, 0.6667, 0.4834], ["Ga", 0.3333, 0.1667, 0.4834], ["Ga", 0.5, 0.5, 0.4834], ["Ga", 0.6667, 0.8333, 0.4834], ["Ga", 0.5, 0.0, 0.4834], ["Ga", 0.6667, 0.3333, 0.4834], ["Ga", 0.8333, 0.6667, 0.4834], ["Ga", 0.8333, 0.1667, 0.4834], ["N", 0.1667, 0.6667, 0.4699], ["N", 0.3333, 1.0, 0.4699], ["N", 0.1667, 0.1667, 0.4699], ["N", 0.3333, 0.5, 0.4699], ["N", 0.5, 0.8333, 0.4699], ["N", 0.5, 0.3333, 0.4699], ["N", 0.6667, 0.6667, 0.4699], ["N", 0.8333, 1.0, 0.4699], ["N", 0.6667, 0.1667, 0.4699], ["N", 0.8333, 0.5, 0.4699], ["N", 0.0, 0.8333, 0.4699], ["N", 1.0, 0.3333, 0.4699], ["Ga", 0.1667, 0.6667, 0.4285], ["Ga", 0.3333, 1.0, 0.4285], ["Ga", 0.1667, 0.1667, 0.4285], ["Ga", 0.3333, 0.5, 0.4285], ["Ga", 0.5, 0.8333, 0.4285], ["Ga", 0.5, 0.3333, 0.4285], ["Ga", 0.6667, 0.6667, 0.4285], ["Ga", 0.8333, 1.0, 0.4285], ["Ga", 0.6667, 0.1667, 0.4285], ["Ga", 0.8333, 0.5, 0.4285], ["Ga", 0.0, 0.8333, 0.4285], ["Ga", 1.0, 0.3333, 0.4285], ["N", 0.0, 0.5, 0.415], ["N", 0.1667, 0.8333, 0.415], ["N", 0.0, 0.0, 0.415], ["N", 0.1667, 0.3333, 0.415], ["N", 0.3333, 0.6667, 0.415], ["N", 0.3333, 0.1667, 0.415], ["N", 0.5, 0.5, 0.415], ["N", 0.6667, 0.8333, 0.415], ["N", 0.5, 0.0, 0.415], ["N", 0.6667, 0.3333, 0.415], ["N", 0.8333, 0.6667, 0.415], ["N", 0.8333, 0.1667, 0.415], ["Ga", 0.0, 0.5, 0.3736], ["Ga", 0.1667, 0.8333, 0.3736], ["Ga", 0.0, 0.0, 0.3736], ["Ga", 0.1667, 0.3333, 0.3736], ["Ga", 0.3333, 0.6667, 0.3736], ["Ga", 0.3333, 0.1667, 0.3736], ["Ga", 0.5, 0.5, 0.3736], ["Ga", 0.6667, 0.8333, 0.3736], ["Ga", 0.5, 0.0, 0.3736], ["Ga", 0.6667, 0.3333, 0.3736], ["Ga", 0.8333, 0.6667, 0.3736], ["Ga", 0.8333, 0.1667, 0.3736], ["N", 0.1667, 0.6667, 0.3601], ["N", 0.3333, 1.0, 0.3601], ["N", 0.1667, 0.1667, 0.3601], ["N", 0.3333, 0.5, 0.3601], ["N", 0.5, 0.8333, 0.3601], ["N", 0.5, 0.3333, 0.3601], ["N", 0.6667, 0.6667, 0.3601], ["N", 0.8333, 1.0, 0.3601], ["N", 0.6667, 0.1667, 0.3601], ["N", 0.8333, 0.5, 0.3601], ["N", 0.0, 0.8333, 0.3601], ["N", 1.0, 0.3333, 0.3601], ["H", 0.3333, 1.0, 0.3385], ["H", 0.1667, 0.1667, 0.3385], ["H", 0.3333, 0.5, 0.3385], ["H", 0.5, 0.8333, 0.3385], ["H", 0.6667, 0.6667, 0.3385], ["H", 0.6667, 0.1667, 0.3385], ["H", 0.8333, 0.5, 0.3385], ["H", 0.0, 0.8333, 0.3385], ["H", 1.0, 0.3333, 0.3385], ["Ga", 0.9962, 0.4932, 0.9993], ["Ga", 0.1623, 0.8328, 0.002], ["Ga", 0.9941, 0.001, 0.0024], ["Ga", 0.1796, 0.3324, 0.9961], ["Ga", 0.3368, 0.6655, 0.0007], ["Ga", 0.3306, 0.1598, 0.0005], ["Ga", 0.4895, 0.4972, 0.0015], ["Ga", 0.6656, 0.8359, 0.0006], ["Ga", 0.4955, 0.993, 0.0018], ["Ga", 0.6605, 0.3278, 0.9946], ["Ga", 0.8355, 0.6644, 0.0], ["Ga", 0.8317, 0.168, 0.0011], ["N", 0.1629, 0.6636, 0.0115], ["N", 0.3288, 0.9953, 0.0153], ["N", 0.1671, 0.1658, 0.0133], ["N", 0.3286, 0.4964, 0.0152], ["N", 0.4989, 0.8303, 0.016], ["N", 0.5002, 0.3334, 0.0113], ["N", 0.6649, 0.6631, 0.0114], ["N", 0.829, 0.0017, 0.016], ["N", 0.6614, 0.1676, 0.0127], ["N", 0.8278, 0.4915, 0.0121], ["N", 0.9974, 0.8335, 0.0143], ["N", 0.0082, 0.3333, 0.0121], ["Ga", 0.1663, 0.6659, 0.0544], ["Ga", 0.333, 0.9996, 0.0558], ["Ga", 0.1669, 0.1678, 0.0546], ["Ga", 0.3318, 0.499, 0.0556], ["Ga", 0.5002, 0.8332, 0.0559], ["Ga", 0.5014, 0.3333, 0.0541], ["Ga", 0.6666, 0.6668, 0.0544], ["Ga", 0.8323, 0.0004, 0.0559], ["Ga", 0.6659, 0.1674, 0.0543], ["Ga", 0.8318, 0.4976, 0.054], ["Ga", 0.9997, 0.8338, 0.0554], ["Ga", 0.0025, 0.3333, 0.054], ["N", 0.0, 0.5, 0.0684], ["N", 0.1667, 0.8333, 0.0684], ["N", 0.0, 0.0, 0.0684], ["N", 0.1667, 0.3333, 0.0684], ["N", 0.3333, 0.6667, 0.0684], ["N", 0.3333, 0.1667, 0.0684], ["N", 0.5, 0.5, 0.0684], ["N", 0.6667, 0.8333, 0.0684], ["N", 0.5, 0.0, 0.0684], ["N", 0.6667, 0.3333, 0.0684], ["N", 0.8333, 0.6667, 0.0684], ["N", 0.8333, 0.1667, 0.0684], ["Ga", 0.0, 0.5, 0.1098], ["Ga", 0.1667, 0.8333, 0.1098], ["Ga", 0.0, 0.0, 0.1098], ["Ga", 0.1667, 0.3333, 0.1098], ["Ga", 0.3333, 0.6667, 0.1098], ["Ga", 0.3333, 0.1667, 0.1098], ["Ga", 0.5, 0.5, 0.1098], ["Ga", 0.6667, 0.8333, 0.1098], ["Ga", 0.5, 0.0, 0.1098], ["Ga", 0.6667, 0.3333, 0.1098], ["Ga", 0.8333, 0.6667, 0.1098], ["Ga", 0.8333, 0.1667, 0.1098], ["N", 0.1667, 0.6667, 0.1234], ["N", 0.3333, 1.0, 0.1234], ["N", 0.1667, 0.1667, 0.1234], ["N", 0.3333, 0.5, 0.1234], ["N", 0.5, 0.8333, 0.1234], ["N", 0.5, 0.3333, 0.1234], ["N", 0.6667, 0.6667, 0.1234], ["N", 0.8333, 1.0, 0.1234], ["N", 0.6667, 0.1667, 0.1234], ["N", 0.8333, 0.5, 0.1234], ["N", 0.0, 0.8333, 0.1234], ["N", 1.0, 0.3333, 0.1234], ["Ga", 0.1667, 0.6667, 0.1647], ["Ga", 0.3333, 1.0, 0.1647], ["Ga", 0.1667, 0.1667, 0.1647], ["Ga", 0.3333, 0.5, 0.1647], ["Ga", 0.5, 0.8333, 0.1647], ["Ga", 0.5, 0.3333, 0.1647], ["Ga", 0.6667, 0.6667, 0.1647], ["Ga", 0.8333, 1.0, 0.1647], ["Ga", 0.6667, 0.1667, 0.1647], ["Ga", 0.8333, 0.5, 0.1647], ["Ga", 0.0, 0.8333, 0.1647], ["Ga", 1.0, 0.3333, 0.1647], ["N", 0.0, 0.5, 0.1783], ["N", 0.1667, 0.8333, 0.1783], ["N", 0.0, 0.0, 0.1783], ["N", 0.1667, 0.3333, 0.1783], ["N", 0.3333, 0.6667, 0.1783], ["N", 0.3333, 0.1667, 0.1783], ["N", 0.5, 0.5, 0.1783], ["N", 0.6667, 0.8333, 0.1783], ["N", 0.5, 0.0, 0.1783], ["N", 0.6667, 0.3333, 0.1783], ["N", 0.8333, 0.6667, 0.1783], ["N", 0.8333, 0.1667, 0.1783], ["Ga", 0.0, 0.5, 0.2197], ["Ga", 0.1667, 0.8333, 0.2197], ["Ga", 0.0, 0.0, 0.2197], ["Ga", 0.1667, 0.3333, 0.2197], ["Ga", 0.3333, 0.6667, 0.2197], ["Ga", 0.3333, 0.1667, 0.2197], ["Ga", 0.5, 0.5, 0.2197], ["Ga", 0.6667, 0.8333, 0.2197], ["Ga", 0.5, 0.0, 0.2197], ["Ga", 0.6667, 0.3333, 0.2197], ["Ga", 0.8333, 0.6667, 0.2197], ["Ga", 0.8333, 0.1667, 0.2197], ["N", 0.1667, 0.6667, 0.2332], ["N", 0.3333, 1.0, 0.2332], ["N", 0.1667, 0.1667, 0.2332], ["N", 0.3333, 0.5, 0.2332], ["N", 0.5, 0.8333, 0.2332], ["N", 0.5, 0.3333, 0.2332], ["N", 0.6667, 0.6667, 0.2332], ["N", 0.8333, 1.0, 0.2332], ["N", 0.6667, 0.1667, 0.2332], ["N", 0.8333, 0.5, 0.2332], ["N", 0.0, 0.8333, 0.2332], ["N", 1.0, 0.3333, 0.2332], ["H", 0.3333, 1.0, 0.2548], ["H", 0.1667, 0.1667, 0.2548], ["H", 0.3333, 0.5, 0.2548], ["H", 0.5, 0.8333, 0.2548], ["H", 0.6667, 0.6667, 0.2548], ["H", 0.6667, 0.1667, 0.2548], ["H", 0.8333, 0.5, 0.2548], ["H", 0.0, 0.8333, 0.2548], ["H", 1.0, 0.3333, 0.2548], ["N", 0.1119, 0.4456, 0.8074], ["B", 0.7266, 0.3886, 0.8289], ["Si", 0.0417, 0.508, 0.9259], ["O", 0.3456, 0.9806, 0.9158], ["Si", 0.9971, 0.0079, 0.9109], ["Si", 0.8257, 0.3038, 0.9447], ["Si", 0.3301, 0.172, 0.6921], ["N", 0.998, 0.5467, 0.6381], ["N", 0.5406, 0.5755, 0.8168], ["O", 0.2607, 0.0329, 0.7508], ["N", 0.8297, 0.171, 0.9608], ["O", 0.0357, 0.6518, 0.9213], ["Si", 0.5318, 0.8122, 0.7215], ["O", 0.7825, 0.6248, 0.7782], ["N", 0.1823, 0.1548, 0.6765], ["N", 0.6307, 0.2968, 0.6327], ["B", 0.4189, 0.9237, 0.6437], ["N", 0.9742, 0.5463, 0.7912], ["Si", 0.9838, 0.7341, 0.8502], ["O", 0.8781, 0.9057, 0.7885], ["O", 0.6736, 0.5258, 0.9089], ["Si", 0.3196, 0.524, 0.9404], ["Si", 0.2653, 0.9832, 0.8398], ["Si", 0.3252, 0.6899, 0.668], ["O", 0.691, 0.7588, 0.8925], ["N", 0.6398, 0.2611, 0.8877], ["B", 0.6565, 0.1159, 0.7053], ["Si", 0.9586, 0.1886, 0.6477], ["Si", 0.7009, 0.186, 0.801], ["Si", 0.5305, 0.7068, 0.8273], ["O", 0.2716, 0.7617, 0.8831], ["N", 0.8093, 0.1681, 0.6331], ["O", 0.3258, 0.3026, 0.824], ["O", 0.3759, 0.1214, 0.8575], ["N", 0.9416, 0.8296, 0.9171], ["N", 0.2306, 0.028, 0.8075], ["Si", 0.87, 0.3747, 0.7232], ["O", 0.3056, 0.2485, 0.7708], ["O", 0.1568, 0.8541, 0.9585], ["O", 0.2036, 0.6091, 0.7559], ["O", 0.8666, 0.0305, 0.9191], ["N", 0.5177, 0.482, 0.6311], ["Si", 0.7945, 0.6995, 0.899], ["Si", 0.8106, 0.3012, 0.879], ["N", 0.137, 0.8695, 0.862], ["N", 0.3164, 0.8503, 0.7773], ["O", 0.8218, 0.0778, 0.7519], ["N", 0.3952, 0.6622, 0.9639], ["O", 0.8244, 0.4724, 0.7423], ["Si", 0.035, 0.4677, 0.6665], ["O", 0.8097, 0.1532, 0.8723], ["N", 0.4594, 0.7796, 0.7544], ["O", 0.9213, 0.7547, 0.8219], ["Si", 0.9073, 0.7767, 0.7886], ["Si", 0.1904, 0.8847, 0.6675], ["B", 0.1757, 0.7556, 0.8647], ["O", 0.1535, 0.1234, 0.9217], ["Si", 0.2955, 0.2307, 0.9401], ["Si", 0.4952, 0.9033, 0.7804], ["O", 0.9542, 0.0053, 0.9654], ["O", 0.4265, 0.7624, 0.6955], ["N", 0.0774, 0.1714, 0.7228], ["Si", 0.0077, 0.5067, 0.8249], ["Si", 0.3276, 0.9823, 0.95], ["B", 0.7053, 0.0968, 0.7469], ["Si", 0.6632, 0.1676, 0.6448], ["N", 0.0531, 0.1382, 0.625], ["Si", 0.609, 0.3282, 0.9191], ["O", 0.9615, 0.4522, 0.9593], ["N", 0.7287, 0.2115, 0.727], ["N", 0.3832, 0.6467, 0.6383], ["O", 0.3406, 0.8897, 0.8328], ["B", 0.3045, 0.1719, 0.7479], ["O", 0.1857, 0.569, 0.6816], ["O", 0.8609, 0.0047, 0.8317], ["N", 0.4977, 0.8373, 0.9152], ["N", 0.0465, 0.7537, 0.6804], ["O", 0.5448, 0.618, 0.6794], ["O", 0.857, 0.2157, 0.806], ["N", 0.668, 0.8794, 0.962], ["Si", 0.8243, 0.0187, 0.952], ["N", 0.1825, 0.5039, 0.9236], ["N", 0.8438, 0.3966, 0.8443], ["O", 0.6545, 0.7751, 0.7171], ["N", 0.2906, 0.3667, 0.9592], ["N", 0.6728, 0.7784, 0.6337], ["N", 0.9856, 0.3567, 0.7495], ["O", 0.3029, 0.0133, 0.6886], ["Si", 0.5437, 0.2054, 0.8559], ["O", 0.339, 0.2139, 0.6278], ["Si", 0.959, 0.662, 0.6531], ["O", 0.7205, 0.356, 0.7967], ["N", 0.0726, 0.6389, 0.8486], ["N", 0.4513, 0.5738, 0.9144], ["Si", 0.5282, 0.7264, 0.895], ["O", 0.9441, 0.118, 0.6786], ["O", 0.9926, 0.0373, 0.8771], ["N", 0.3029, 0.8246, 0.6556], ["N", 0.0595, 0.1521, 0.7998], ["N", 0.6184, 0.0741, 0.7743], ["O", 0.6081, 0.9875, 0.7216], ["N", 0.5257, 0.018, 0.6297], ["B", 0.9309, 0.0165, 0.8066], ["Si", 0.5018, 0.3309, 0.6428], ["Si", 0.5016, 0.83, 0.9515], ["N", 0.4927, 0.7479, 0.8599], ["O", 0.6038, 0.1367, 0.8302], ["Si", 0.2322, 0.1846, 0.8008], ["N", 0.5344, 0.8502, 0.8124], ["O", 0.852, 0.6633, 0.8712], ["N", 0.1659, 0.9494, 0.6352], ["O", 0.0686, 0.3556, 0.65], ["Si", 0.0745, 0.4877, 0.7733], ["N", 0.595, 0.3623, 0.8384], ["N", 0.9106, 0.4088, 0.6903], ["O", 0.3645, 0.2362, 0.7236], ["B", 0.0664, 0.1466, 0.6935], ["O", 0.7878, 0.7746, 0.677], ["O", 0.0502, 0.8158, 0.7724], ["N", 0.4456, 0.3121, 0.9184], ["Si", 0.9209, 0.1101, 0.8596], ["Si", 0.972, 0.1997, 0.7407], ["Si", 0.2152, 0.9268, 0.7771], ["N", 0.8922, 0.3683, 0.9108], ["Si", 0.525, 0.6273, 0.6451], ["Si", 0.0245, 0.2736, 0.8143], ["Si", 0.4807, 0.4263, 0.8345], ["Si", 0.4772, 0.885, 0.8441], ["Si", 0.0048, 0.755, 0.9405], ["O", 0.6313, 0.1231, 0.6782], ["O", 0.4593, 0.4488, 0.8681], ["Si", 0.8235, 0.5043, 0.7747], ["O", 0.0398, 0.2631, 0.8483], ["O", 0.5087, 0.9883, 0.872], ["N", 0.331, 0.1284, 0.9615], ["Si", 0.404, 0.8959, 0.8981], ["N", 0.6764, 0.3141, 0.9505], ["N", 0.4407, 0.9385, 0.964], ["O", 0.4685, 0.2877, 0.6756], ["B", 0.6654, 0.7222, 0.6914], ["Si", 0.175, 0.1068, 0.6417], ["B", 0.7788, 0.7577, 0.6474], ["O", 0.8853, 0.6701, 0.9631], ["Si", 0.4953, 0.4634, 0.9008], ["B", 0.3127, 0.7375, 0.7606], ["N", 0.8517, 0.6968, 0.634]]}, "definitions": "The barrier for holes is the channel's valence edge less the insulator's, and that for electrons is the insulator's conduction edge less the channel's. By our own rule, the glass's valence edge passes over one filled level for every 20 anions, which in oxides usually puts it 0.2 to 0.7 eV under the highest, and with nitrogen can put it further. Its conduction edge passes over up to as many empty levels that are spread over fewer than ten atoms.", "run_times": ["r²SCAN and HSE06 on the channel's crystal (4 atoms): 11 s on 16 vCPUs (Intel Xeon).", "melt, quench and vibrations of the glass with PET-MAD, 6 runs (126 atoms): 1,776 to 2,958 s each on 4 vCPUs (AMD EPYC).", "r²SCAN relaxation of the glass in the DFT code, with no result, 2 runs: 561 to 860 s each on 16 vCPUs (Intel Xeon).", "r²SCAN relaxation of the glass in the DFT code, 4 runs (126 atoms): 161 to 242 s each on 16 vCPUs (Intel Xeon).", "levels of the glass in the DFT code, once with HSE06 and twice with dielectric-dependent PBE0, 4 runs (126 atoms): 250 to 568 s each on 16 vCPUs (Intel Xeon).", "melt and quench of the insulator on the channel with PET-MAD, 10 runs (314 atoms): 845 to 1,310 s each on 16 vCPUs (AMD EPYC, Intel Xeon).", "r²SCAN relaxation of the stack in the DFT code, 10 runs (404 atoms): 379 to 2,230 s each on 16 vCPUs (Intel Xeon)."]}